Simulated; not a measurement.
{"formula": "Cu2GeS3", "space_group": "Imm2", "property": "point defect", "of": {"defect": "Cu on Ge's site"}, "method": {"name": "HSE06 supercell at one k-point, with the atoms held where r²SCAN left them after a search in PBEsol, and corrected for its size", "program": "VASP 6.6.1, with our DFT code for the band gap and the permittivities, our DFT code for the step to the valence-band top, and pydefect 0.10.1 for the correction", "known_error": "This sort of defect wasn't checked systematically, but donors' levels deeper than 0.1 eV were 0.3 eV from measured ones on average, and anion vacancies' 0.5 eV; those tests had no host whose gap r²SCAN closes. Any check of this hybrid's levels against measurement, here or in the notes, used r²SCAN's step from the supercell's highest filled level to the valence-band top. None was repeated with the hybrid's own step, which is used here. That step is calculated in our DFT code, and is taken to be the same in VASP."}, "notes": ["Charges from +1 to −3 were calculated, in a supercell of 54 atoms whose images lie 11.1 Å apart. There, at one mean-value k-point, away from Γ, VASP relaxed 17 defect structures with PBEsol, and then, with r²SCAN, the best at each charge that the defect held. A relaxation stops, often at its first step in the second functional, once it is predicted to gain under 4 meV more in the first or 8 meV in the second, and that gain is counted. One that runs out of steps may have up to 50 meV left. The size correction (after Kumagai and Oba) uses a static permittivity of 9.1 to 12.6 by axis, from our DFT code's perturbation theory with r²SCAN. That functional gives this crystal next to no gap, so the permittivity is a rough one, from a coarse k-mesh that avoids the points of high symmetry, and with the response to a field in HSE06.", "Where Cu has a partly filled d or f shell, its levels are less sure, since its structures and spins come from semilocal functionals, and a hybrid too can misplace such a shell.", "Each charge's spin was chosen at a k-point that splits degenerate levels, and in PBEsol unless another came close there, so a higher one may be the true one. Only the nearest neighbours are listed, so longer bonds may be left out.", "The remaining notes are on the crystal's structure and ground state.", "r²SCAN puts Cu's and Ag's filled d levels too high, so such a compound's gap is typically 0.6 to 1.1 eV too narrow, and can close."], "caution": "Some of these results are doubtful; see the notes after them.", "structure": {"cell": {"a": 3.748, "b": 11.105, "c": 5.277}, "sites": [["Cu", "4d", 0, 0.3334, 0], ["Ge", "2a", 0, 0, 0.0304], ["S", "2b", 0, 0.5, 0.2591], ["S", "4d", 0, 0.1678, 0.2562]], "relaxed_in": "r²SCAN", "starting_structure": "a calculated one from the Materials Project"}, "values": {"host_band_gap_eV": 0.65, "stable_charges": [0, -1], "transition_levels": [{"charges": "0/-1", "above_valence_band_eV": null, "below_conduction_band_eV": null}]}, "ground_state": {"method": "r²SCAN", "program": "our DFT code", "energy_above_hull_meV_per_atom": 11, "magnetic_order": "none"}, "notes_on_the_results": {"notes": ["VASP then ran HSE06 on four of the defect's structures and on the perfect cell, with the atoms held. Those are the states that were stable in r²SCAN or might become so, with any other spin that lay lowest in PBEsol but that neither of the two could hold, and the hybrid hasn't tested any other charge. The valence-band top is the perfect cell's highest level, moved by HSE06's own step from its k-point to the true top, and the gap of 0.6 eV is HSE06's by our DFT code. The step from the perfect cell's highest filled level to the valence-band top is 0.29 eV, by two HSE06 runs in our DFT code on r²SCAN's structures: the perfect supercell at its one k-point, and the crystal's own cell on a k-mesh. Having only one k-point shifts that level, usually downwards through the exact exchange, and counting the step from it cancels that error.", "A carrier is widely spread in the hybrid. In so small a cell its exchange with itself and the size correction then make its level too deep, so that isn't settled. In our tests such acceptors came out 0.15 to 0.35 eV deeper than measured.", "As the Fermi level rises through the gap, the defect's charge goes from 0 to −1. (0/−1) isn't settled, and came out 0.24 eV above the valence-band top and 0.40 eV below the conduction-band bottom. No positive state was found to be stable in the gap (though the crossing (+1/0) lies only 0.37 eV inside the valence band).", "At a charge of −1, with two unpaired electrons and 49% of the atoms' spin on two Cu and two S, it has 4 S at 2.23 to 2.33 Å, where Ge had 4 S at 2.21 to 2.36 Å. At a charge of 0, with three unpaired electrons and 44% of the atoms' spin on three Cu and two S, it has 4 S at 2.24 to 2.34 Å, where Ge had 4 S at 2.21 to 2.36 Å.", "At a charge of 0 a carrier has a wide orbital, which in so small a cell gains up to 0.13 eV too much by exchange with itself, so it may be bound that much less.", "In r²SCAN another spin lay about as low at a charge of −1. The hybrid may not have been run with that spin, so such a charge may be more stable than it seems here.", "Another form of this crystal is 2 meV per atom lower, so this one may be unstable to a distortion that this supercell can't hold."]}, "run_times": {"this_property": ["Our DFT code, r²SCAN single point (6 atoms, 72 k-points): 6 s on 4 vCPUs (AMD EPYC).", "Our DFT code, HSE06 single point with band energies, 2 runs (6 atoms, 135 k-points): 45 s (bands at 2 k-points) and 61 s (bands at 4 k-points) on 16 vCPUs (AMD EPYC).", "Our DFT code, HSE06 single point (6 atoms, 135 k-points): 24 s on 16 vCPUs (AMD EPYC).", "Our DFT code, r²SCAN single point with band energies (6 atoms, 243 k-points, bands at 4 k-points): 8 s on 4 vCPUs (AMD EPYC).", "Our DFT code, r²SCAN DFPT permittivity and Born charges with their ground state, stopped by an error (6 atoms, 72 k-points): 67 s on 16 vCPUs (AMD EPYC).", "Our DFT code, HSE06 DFPT permittivity and Born charges with their ground state (6 atoms, 72 k-points): 11 min on 16 vCPUs (AMD EPYC).", "Our DFT code, r²SCAN DFPT Γ-point phonons with their ground state (6 atoms, 72 k-points): 5.8 min on 4 vCPUs (AMD EPYC).", "pydefect, finite-size charge corrections, 22 runs: 2 to 3 s each on 4 vCPUs, summing to 45 s.", "Our DFT code, HSE06 single point of the perfect supercell for the step to the valence-band top (54 atoms, 1 k-point): 43 s on 16 vCPUs (Intel Xeon).", "Our DFT code, HSE06 single point with band edges for the step to the valence-band top (6 atoms, 210 k-points): 48 s on 16 vCPUs (Intel Xeon).", "Its runs, timed or not, include those on the perfect crystal, and the semilocal search for the defect's structures."]}}